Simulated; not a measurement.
{"formula": "C5H5NCl2", "space_group": "P2_1/m", "property": "band gap under pressure", "method": {"name": "r²SCAN+rVV10, from cells of slightly less and more volume with the shape and atoms relaxed, at 0 K", "program": "dft", "known_error": "In our tests of r²SCAN on nine mostly stiff crystals without moments, the gap's dE/d ln V was on average 1.0 eV from the measured one and its dE/dP 7 meV per GPa, though a soft crystal's error per GPa can be many times that."}, "notes": ["Its molecules, chains or layers are only weakly bound to one another, so the modulus, and any slope per GPa, is rough.", "The remaining notes are on the crystal's structure and ground state.", "In a crystal of molecules, the gap in r²SCAN+rVV10 was typically 35 to 45% narrower than by G₀W₀ in our tests."], "caution": "Some of these results are doubtful; see the notes after them.", "structure": {"cell": {"a": 4.457, "b": 7.875, "c": 8.745, "beta": 100.91}, "sites": [["C", "2e", 0.1865, 0.25, 0.1268], ["C", "4f", 0.0599, 0.6007, 0.6959], ["C", "4f", 0.1085, 0.0964, 0.1873], ["H", "2e", 0.7319, 0.25, 0.4486], ["H", "4f", 0.1392, 0.0132, 0.6457], ["H", "4f", 0.1783, 0.5244, 0.147], ["N", "2e", 0.857, 0.25, 0.3566], ["Cl", "2e", 0.3712, 0.25, 0.9707], ["Cl", "2e", 0.5256, 0.25, 0.6239]], "relaxed_in": "r²SCAN+rVV10", "starting_structure": "a measured one from the Crystallography Open Database"}, "values": {"gap_slope_with_pressure_meV_per_GPa": 42.5, "gap_slope_with_log_volume_eV": -0.58, "least_direct_gap_slope_with_log_volume_eV": -0.65, "hydrostatic_bulk_modulus_GPa": 13.6}, "ground_state": {"method": "r²SCAN+rVV10", "program": "dft", "energy_above_hull_meV_per_atom": 236, "band_gap_eV": 3.08, "magnetic_order": "none"}, "notes_on_the_results": {"notes": ["With 2% less and more volume (steps of 0.02 in ln V), and the shape and atoms relaxed, the pressure changes by +0.30 and −0.25 GPa, which is a bulk modulus of 13.6 GPa. Each 1% of volume changes a by 0.51%, b by 0.28% and c by 0.15%, and the angles too.", "The r²SCAN+rVV10 gap changes by +13 meV when squeezed and by −10 meV when stretched, so dE/d ln V is −0.58 eV and dE/dP is 42.5 meV per GPa.", "The least direct gap changes by +14 meV when squeezed and by −12 meV when stretched, so its dE/d ln V is −0.65 eV and its dE/dP is 48.0 meV per GPa.", "A slope of under 1 eV in the volume is within the method's error, so even its sign is unsure."]}, "run_times": {"this_property": ["r²SCAN+rVV10 relaxation in a fixed cell, 9 runs (26 atoms, 144 k-points): from 12 s (1 step) to 44 s (7 steps) on 16 vCPUs (Intel Xeon), summing to 3.5 min.", "r²SCAN+rVV10 single point with band energies, 3 runs (26 atoms, 45 k-points): from 9 s (bands at 61 k-points) to 17 s (bands at 64 k-points) on 16 vCPUs (Intel Xeon), summing to 39 s.", "Together these used 67 vCPU-minutes."]}}